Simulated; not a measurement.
{"formula": "Mo3N2", "space_group": "R-3c", "property": "optical response and colour of a metal", "method": {"name": "r²SCAN", "program": "dft", "known_error": "In our tests on 21 metals, its reflectance near 633 nm missed the measured one by 4 percentage points in the median, but by 19 to 28 in copper, TiN and AuAl₂, and in an earlier test by 38 in VN."}, "notes": ["The spectrum is that of independent particles, without local fields or spin–orbit coupling. The free electrons' damping isn't calculated, but taken as 0.1 eV. The transitions between bands are smeared by 0.1 eV, and their lifetimes, which would smooth peaks and dips, are left out.", "A reflectance is a flat surface's at normal incidence, and the colour is that of its mirror reflection in daylight. They and ε are means over polarisations. The film is free-standing and has that mean ε, and the sunlight is AM1.5G. The sphere is far smaller than the wavelength, and a value for a range is a mean over photon energy.", "The lowest plasmon is taken as the first energy at which ε₁ rises through zero with an ε₂ under 2, or under 5 if that zero is sharp. The strongest peak of energy loss can lie far higher. Over 8 eV ε₁ often grazes zero, so the plasmon can be many eV wide, and another zero could have counted. Its energy hasn't been tested against measurement."], "caution": "The crystal's structure or ground state is in some doubt; see the notes after the results.", "structure": {"cell": {"a": 5.003, "c": 15.681}, "sites": [["Mo", "18e", 0.3335, 0, 0.25], ["N", "12c", 0, 0, 0.1625]], "relaxed_in": "r²SCAN", "starting_structure": "a calculated one from the Alexandria database"}, "values": {"unscreened_plasma_energy_of_free_electrons_eV": 4.28, "least_unscreened_plasma_energy_over_polarisations_eV": 3.73, "polarisation_of_plasmon_and_onset": "across c", "lowest_plasmon_eV": 15.21, "interband_onset_eV": null, "reflectance_percent": {"450 nm": 53, "550 nm": 57, "633 nm": 58, "650 nm": 58}, "permittivity_at_633_nm": {"ε1": 0.09, "ε2": 27}, "interband_ε2": {"0.5 eV": 77, "0.75 eV": 69, "1 eV": 52, "1.25 eV": 36, "1.5 eV": 30, "2 eV": 26, "3 eV": 18, "5 eV": 9.9}, "colour_CIELAB": {"L*": 80, "a*": -1, "b*": 3, "C*": 3}, "sunlight_absorbed_by_an_opaque_piece_percent": 38, "daylight_through_a_10_nm_film_percent": 17, "width_of_hyperbolic_range_eV": 0.0, "absorption_of_a_small_sphere_in_water_um2_per_um3": {"400 to 700 nm": 12, "700 to 1350 nm": 4.1}, "mean_interband_ε2_from_800_to_2500_nm": 52}, "ground_state": {"method": "r²SCAN", "program": "dft", "energy_above_hull_meV_per_atom": 93, "magnetic_order": "none"}, "notes_on_the_results": {"notes": ["The free electrons' plasma energy is 4.28 eV (4.5 across c and 3.7 along c). The plasmon is given for light polarised across c, where the crystal conducts best. That polarisation's ε₁ first rises through zero at 1.38 eV, but with an ε₂ of 31 that is too damped to count as a plasmon. The lowest zero that is sharp, or has little loss, is the plasmon at 15.21 eV.", "For light polarised across c, the ε₂ of the transitions between bands is already over 1 at 0.3 eV, the lowest energy that is looked at, so no onset is given. A clear window, in which it stays under 1 just above the plasmon, is looked for only where the plasmon lies under 5 eV.", "At 633 nm, by axis, ε is 0.28 + 31i across c and −0.29 + 18i along c. Depending on the polarisation, it reflects 60% across c and 53% along c, a contrast of 8 points by the unrounded values.", "The absorption of a small sphere of it in water has no strong, clear peak between 0.5 and 5 eV, but rises to 53 μm² per μm³ by 5 eV. The sphere's plasmon needs ε₁ near −3.5 and a small ε₂.", "From 5.16 eV to 7.13 eV, ε₁ is negative for one polarisation and positive for another, and that is the widest of several such stretches. But to count as hyperbolic it has to be larger in size than ε₂ in both, and no such range is 0.05 eV wide. Within that stretch it comes nearest at 6.55 eV, where ε is −2.0 + 8.3i across c and 2.2 + 9.1i along c.", "The remaining notes are on the crystal's structure and ground state.", "Another structure of this formula, one from OQMD in space group R-3m, lies 78 meV per atom below the crystal."]}, "run_times": {"this_property": ["r²SCAN single point with independent-particle optics (10 atoms, 675 k-points, 122 bands, k·p interpolation between the k-points): 53 s on 4 vCPUs (AMD EPYC)."]}}